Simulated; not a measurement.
{"formula": "TlBr", "space_group": "Pm-3m", "property": "sound speeds, the Debye temperature, and rough estimates of the thermal conductivity", "method": {"name": "Christoffel's equation for sound, starting from the crystal as relaxed in rev-vdW-DF2", "program": "VASP 6.6.1", "run_in": "rev-vdW-DF2", "by_quantity": ["Debye temperature, longitudinal speed of sound, transverse speed of sound: rev-vdW-DF2, from the elastic constants"], "in_general": "The elastic constants, from strained cells in the ground state's own method, give the speeds and the Debye temperature. Cahill's model gives the conductivity of a glass, and Slack's formula a rough one for the crystal, with no scattering calculated and the anharmonicity guessed from Poisson's ratio. In our test on 51 measured crystals, with r²SCAN's elastic constants, Slack's was typically off by a factor of 2.6, either way. The ground state's own program gives the stresses. Our own scripts fit the elastic constants to them, and apply the published formulas."}, "values": {"longitudinal_sound_speed_of_a_polycrystal_in_km/s": 2.27, "shear_sound_speed_of_a_polycrystal_in_km/s": 1.2, "Debye_mean_of_the_sound_speeds_in_km/s": 1.34, "highest_sound_speed_in_any_direction_in_km/s": 2.34, "lowest_sound_speed_in_any_direction_in_km/s": 1.13, "acoustic_impedance_of_a_polycrystal_in_MRayl": 17.1, "Debye_temperature_from_the_elastic_constants_in_K": 126, "least_lattice_thermal_conductivity_at_300_K_by_Cahill's_model_in_W/(m_K)": 0.26, "lattice_thermal_conductivity_at_300_K_by_Slack's_formula_in_W/(m_K)": 1.7}, "structure": {"cell": {"a": 3.974}, "sites": [["Tl", "1a", 0, 0, 0], ["Br", "1b", 0.5, 0.5, 0.5]], "relaxed_in": "rev-vdW-DF2", "starting_structure": "a measured one from the Crystallography Open Database"}, "notes_on_the_results": {"notes": ["Sound, from the elastic constants by VASP's rev-vdW-DF2: in a polycrystal 2.27 km/s lengthwise and 1.20 in shear, from a bulk modulus of 24.5 GPa, a shear modulus of 10.8 GPa and a density of 7.52 g/cm³. Its acoustic impedance is 17.1 MRayl.", "The three waves' speeds in km/s are 2.34, 1.13 and 1.13 along a. Over all directions they range from 1.13 to 2.34.", "Debye temperature: 126 K, from a mean speed of 1.34 km/s, which is over the single crystal's directions and weights the slowest waves most.", "Cahill's model gives 0.26 W/(m K) at 300 K for the conductivity that its lattice would have as a glass, which is roughly the least that it could have.", "Slack's formula gives 1.7 W/(m K) at 300 K, for 2 atoms in the primitive cell and a Grüneisen parameter of 1.83, which is only guessed from Poisson's ratio, 0.31. No scattering of phonons was calculated."]}, "run_times": {"this_calculation": ["The learned potential PET-OMat, finite-difference Hessian to precondition DFT's relaxation, 2 runs (2 atoms): 1 s each on 4 vCPUs (AMD EPYC).", "VASP, rev-vdW-DF2 relaxation in a fixed cell for the elastic constants, 2 runs (2 atoms, 250 k-points, 1 step): 16 to 17 s each on 16 vCPUs (AMD EPYC).", "Together these used 8.9 vCPU-minutes."]}}